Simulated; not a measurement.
{"formula": "Cr2Ti7O17", "space_group": "P-1", "property": "magnetic ground state among collinear orders", "method": {"name": "r²SCAN+U (U = 1 eV on Cr and 1.4 eV on Ti)", "program": "dft", "known_error": "On oxides and halides with a U in our tests, it told rightly whether a magnet has a net moment or is an antiferromagnet in 158 of 184, missed measured ordered moments by 0.3 μB on average, and gave an order to 10 of 11 that really have none. Its competing phases and elements may have used any of our builds. Put on one zero, their energies agreed within 0.13 meV per atom in nine of ten, but about one magnetic run in fifty ended in another state."}, "notes": ["The moments are spins alone, and a site's is that within a sphere whose radius is about 0.4 of its atom's shortest bond.", "A label such as Cr1 counts that element's sites, in the structure's order.", "In our tests on oxides, the gap in r²SCAN with a U missed measured ones by 0.5 eV on average, and was about as often too wide as too narrow."], "caution": "Some of these results are doubtful; see the notes after them.", "values": {"magnetic_order": "antiferromagnetic", "kind_of_order_is_decided_in_this_method": true, "net_moment_μB_per_formula_unit": 0.0, "site_moments_μB": {"Cr1": [2.36, -2.36], "Cr2": [2.37, -2.37]}, "list_of_orders": [{"order": "the ground state's order (spins opposed in all of the Cr1–Cr2 pairs at 2.67 Å, all of the Cr2–Cr2 pairs at 3.07 Å, all of the Cr1–Cr1 pairs at 3.09 Å and all of the Cr2–Cr2 pairs at 13.53 Å)", "energy_meV_per_magnetic_atom": -21}, {"order": "spins opposed in all of the Cr1–Cr2 pairs at 2.67 Å, all of the Cr2–Cr2 pairs at 3.07 Å, all of the Cr1–Cr1 pairs at 3.09 Å and none of the Cr2–Cr2 pairs at 13.53 Å", "energy_meV_per_magnetic_atom": -21}, {"order": "spins opposed in all of the Cr1–Cr2 pairs at 2.67 Å, none of the Cr2–Cr2 pairs at 3.07 Å, all of the Cr1–Cr1 pairs at 3.09 Å and none of the Cr2–Cr2 pairs at 13.53 Å", "energy_meV_per_magnetic_atom": -20}, {"order": "parallel spins", "energy_meV_per_magnetic_atom": 0}]}, "structure": {"cell": {"a": 5.464, "b": 7.157, "c": 14.658, "alpha": 96.88, "beta": 89.57, "gamma": 108.53}, "sites": [["Cr", "2i", 0.3108, 0.3147, 0.5353], ["Cr", "2i", 0.3227, 0.8136, 0.5368], ["Ti", "1a", 0, 0, 0], ["Ti", "1c", 0, 0.5, 0], ["Ti", "2i", 0.1716, 0.3965, 0.7661], ["Ti", "2i", 0.1719, 0.9017, 0.7673], ["Ti", "2i", 0.2364, 0.4092, 0.3511], ["Ti", "2i", 0.2478, 0.9139, 0.3431], ["Ti", "2i", 0.4157, 0.3009, 0.1182], ["Ti", "2i", 0.4173, 0.7983, 0.1143], ["O", "2i", 0.0411, 0.327, 0.4541], ["O", "2i", 0.0496, 0.6152, 0.7272], ["O", "2i", 0.0588, 0.1352, 0.125], ["O", "2i", 0.1053, 0.2619, 0.6432], ["O", "2i", 0.1239, 0.7864, 0.0375], ["O", "2i", 0.1362, 0.1142, 0.3056], ["O", "2i", 0.195, 0.7618, 0.224], ["O", "2i", 0.2274, 0.5352, 0.8928], ["O", "2i", 0.2863, 0.1864, 0.8072], ["O", "2i", 0.2917, 0.0384, 0.476], ["O", "2i", 0.2926, 0.5136, 0.0791], ["O", "2i", 0.3537, 0.6891, 0.4044], ["O", "2i", 0.3577, 0.1671, 0.9913], ["O", "2i", 0.3867, 0.9506, 0.6614], ["O", "2i", 0.4617, 0.914, 0.8458], ["O", "2i", 0.4625, 0.6057, 0.5726], ["O", "2i", 0.4755, 0.4406, 0.2434]], "relaxed_in": "r²SCAN+U (U = 1 eV on Cr and 1.4 eV on Ti)", "starting_structure": "a calculated one from the Open Quantum Materials Database"}, "ground_state": {"method": "r²SCAN+U", "program": "dft", "energy_above_hull_meV_per_atom": 23}, "notes_on_the_results": {"notes": ["By their coarse meshes of k-points, the list's energies can be several meV off.", "Spins are opposed in all of the Cr1–Cr2 pairs at 2.62 Å and in all of the Cr2–Cr2 pairs at 3.07 Å. The spins form (1 0 −2) layers 2.2 Å apart, two up and two down.", "This is the lowest state found from 36 collinear starts. The list's distances and energies, per Cr, are from rougher runs with fewer k-points, on the structure relaxed from parallel spins. With the two compared states relaxed and with the full k-points, this state lies 28 meV per Cr below parallel spins. The list leaves out further states, from −20 up."]}}